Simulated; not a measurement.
{"formula": "IrS2", "space_group": "Pnma", "property": "point defect", "of": {"defect": "O on S's site", "site": ["S", "4c", 0.4914, 0.25, 0.723]}, "method": {"name": "r²SCAN supercell at one k-point, searched from several starting structures in PBEsol, corrected for its size, and set against HSE06's band edges", "program": "VASP 6.6.1, with our DFT code for the band edges and the permittivity, and pydefect 0.10.1 for the correction", "known_error": "This sort of defect wasn't checked systematically, but donors' levels deeper than 0.1 eV were 0.4 eV from measured ones on average, and anion vacancies' 0.6 eV; formation energies were 0.5 eV off for Schottky and Frenkel pairs, nearly all in halides, and a like calculation of neutral oxygen vacancies was 0.8 eV off."}, "notes": ["O₂ is taken as no richer than at 1000 K and 1 bar, and all else is at 0 K."], "caution": "Some of these results are doubtful; see the notes after them.", "structure": {"cell": {"a": 19.949, "b": 3.58, "c": 5.655}, "sites": [["Ir", "4c", 0.0773, 0.25, 0.0733], ["Ir", "4c", 0.3038, 0.25, 0.0588], ["S", "4c", 0.1237, 0.25, 0.4531], ["S", "4c", 0.2633, 0.25, 0.6792], ["S", "4c", 0.3591, 0.25, 0.4366], ["S", "4c", 0.4914, 0.25, 0.723]], "relaxed_in": "r²SCAN", "starting_structure": "a measured one from the Crystallography Open Database"}, "values": {"host_band_gap_eV": 1.13, "stable_charges": [0], "transition_levels": [], "formation_energy_with_fermi_level_at_valence_band_top_eV": {"+2": 1.35, "+1": 1.09, "0": 0.91}, "formation_energy_with_fermi_level_in_mid_gap_eV": 0.91, "growth_for_these_energies": {"favours_the_defect": "most", "chemical_potentials_from_elements_at_0_K_eV": {"O": -1.34, "S": -0.6}, "in_equilibrium_with": ["solid Ir₂S₃ from the Materials Project", "solid Ir₂(SO₄)₃ (structure by analogy)"]}}, "ground_state": {"method": "r²SCAN", "program": "our DFT code", "energy_above_hull_meV_per_atom": 0, "magnetic_order": "none"}, "notes_on_the_results": {"notes": ["Charges from +2 to −2 were calculated, in a supercell of 96 atoms whose images lie 9.1 Å apart. There, at one mean-value k-point, away from Γ, VASP relaxed 17 defect structures with PBEsol, and then, with r²SCAN, the best at each charge that the defect held. A relaxation stops, often at its first step in the second functional, once it is predicted to gain under 4 meV more in the first or 8 meV in the second, and that gain is counted. One that runs out of steps may have up to 50 meV left. The size correction (after Kumagai and Oba) uses a static permittivity of 14.5 to 18.8 by axis. Of three sites it is on the one that is lowest at a charge of 0, by 0.46 and 0.81 eV in PBEsol. Its other charges were started only there, and on another site its levels may differ. Of the four sites that S has, only three were calculated.", "Aligned by the mean electrostatic potential, HSE06's valence-band top lies 0.39 eV below r²SCAN's, and its conduction-band bottom 0.10 eV above r²SCAN's, whose gap is 0.64 eV with the supercell's settings. These values leave out spin–orbit coupling, which hardly changes the ground state's gap. Unless it is said below, a deep level stays put while those edges move, so its depth changes by that edge's shift.", "The defect is neutral at every Fermi level, with no level in the gap. No positive state was found to be stable in the gap (though the crossing (+1/0) lies only 0.19 eV inside the valence band).", "At a charge of 0, it has 3 Ir at 2.20 Å, where S had 3 Ir at 2.40 Å, and lies 0.4 Å off the site.", "At a charge of +2 and +1, where it isn't stable, the last carriers may be the band's own, which only so small a cell holds near the defect. An electron that might trap itself beside it wasn't sought. Only the nearest neighbours are listed, so longer bonds may be left out.", "The remaining notes are on the crystal's structure and ground state.", "Only estimates put some other structures of this formula higher, so one may still be lower. They rest partly on stored DFT results in our DFT code's r²SCAN, and partly on a structure that a learned potential relaxed, and DFT didn't.", "At its size, the gap in r²SCAN is typically 20 to 40% too narrow, by our tests, and can be under half the real one."]}, "run_times": {"this_property": ["Our DFT code, r²SCAN single point (24 atoms, 24 k-points): 14 s on 4 vCPUs (AMD EPYC).", "Our DFT code, HSE06 single point with band energies (24 atoms, 42 k-points, bands at 4 k-points): 3.2 min on 32 vCPUs (AMD EPYC).", "Our DFT code, r²SCAN single point with band energies (24 atoms, 80 k-points, bands at 4 k-points): 9 s on 16 vCPUs (AMD EPYC).", "Our DFT code, r²SCAN DFPT Γ-point phonons, permittivity and Born charges with their ground state (24 atoms, 96 k-points, further k-points of its own for the field's response): 4.4 min on 16 vCPUs (AMD EPYC).", "pydefect, finite-size charge corrections, 15 runs: 2 to 3 s each on 4 vCPUs, summing to 35 s.", "Its runs, timed or not, include those on the perfect crystal, and any on an element, but not those behind its hull of competing phases."]}}